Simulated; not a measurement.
{"formula": "MgHfO3", "space_group": "Cmcm", "property": "elastic stiffness", "method": {"name": "r²SCAN, from the stresses under small strains with the atoms relaxed, at 0 K", "program": "dft", "known_error": "In our tests of r²SCAN on semiconductors and insulators without moments, the bulk modulus was typically 6% from the measured one (167 crystals), and the shear modulus 4%, mostly too high (57)."}, "notes": ["The values leave out spin–orbit coupling.", "The remaining notes are on the crystal's structure and ground state.", "The gap in r²SCAN is typically 20 to 30% too narrow, by our tests."], "caution": "Some of these results are doubtful; see the notes after them.", "values": {"bulk_modulus_GPa": null, "shear_modulus_GPa": null, "young_modulus_GPa": null, "poisson_ratio": null, "elastically_stable": null, "elastic_constants_GPa": null, "density_g_per_cm3": 7.09}, "structure": {"cell": {"a": 7.812, "b": 7.741, "c": 7.769}, "sites": [["Mg", "4c", 0, 0.0193, 0.25], ["Mg", "4c", 0, 0.4533, 0.25], ["Hf", "8d", 0.25, 0.25, 0], ["O", "8e", 0.3366, 0, 0], ["O", "8f", 0, 0.1694, 0.569], ["O", "8g", 0.1671, 0.2296, 0.25]], "relaxed_in": "r²SCAN", "starting_structure": "a guess, made by putting other elements into another crystal's structure, and relaxing or resizing it with learned potentials"}, "ground_state": {"method": "r²SCAN", "program": "dft", "energy_above_hull_meV_per_atom": 201, "magnetic_order": "none"}, "notes_on_the_results": {"notes": ["A strain of about 1% moves atoms by up to 0.79 Å, and that cell ends about 80 meV per atom below the relaxed crystal. So the crystal is unstable, or only a small barrier keeps it from a lower structure, and there are no reliable elastic constants. Atoms of the site O3, counting that element's sites in the structure's order, move furthest, one of them roughly along [110], under the strain ε₃ = −1%, ε₆ = +1.5% (x along a and y in the plane of a and b).", "A linear fit to the stresses all the same gives, in GPa, C₁₁ = 345, C₁₂ = 97.6, C₁₃ = 84.8, C₂₂ = 361, C₂₃ = 84.1, C₃₃ = 308, C₄₄ = 83.9, C₅₅ = 36.8, C₆₆ = −93.1 (atoms relaxed under strains of about 1%, x along a and y in the plane of a and b). By those the crystal would be mechanically unstable, but such a fit can't show that it is. These numbers may be far off, and don't count as results.", "That fit includes the lower structure's stress, so its numbers aren't this crystal's.", "The remaining notes are on the crystal's structure and ground state.", "Another structure of this formula, one from Alexandria in space group R3c, lies 169 meV per atom below the crystal."]}, "run_times": {"this_property": ["r²SCAN relaxation in a fixed cell for the elastic constants, 6 runs (20 atoms, 96 k-points): from 9 s (4 steps) to 58 s (8 steps) on 16 vCPUs, summing to 3.1 min."]}}